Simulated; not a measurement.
{"formula": "SrCoZr2N4", "space_group": "Cmcm", "property": "relaxed structure and formation energy", "method": {"name": "r²SCAN", "program": "dft", "known_error": "On compounds other than oxides and halides in our tests, it missed measured formation enthalpies by 0.06 eV per atom and volumes by 1.6% on average. Its competing phases and elements may have used any of our builds. Put on one zero, their energies agreed within 0.13 meV per atom in nine of ten, but about one magnetic run in fifty ended in another state."}, "notes": ["A learned potential took the relaxation's first steps, and DFT finished it. No distortion of lower symmetry was looked for, except any that an order of spins or orbitals brings, so the crystal may be unstable against one.", "The hull is built from a list of measured and predicted phases of these elements, in the same method. Most of those were relaxed by a learned potential and then loosely by DFT, which in a few left the potential's cell as it was.", "In our tests the cohesive energies of 22 transition metals missed by 0.4 eV per atom on average, and a compound carries its elements' errors in proportion.", "A label such as N1 counts that element's sites, in the structure's order.", "Our list of phases has no other structure of this formula, so none was compared.", "Its gap is called direct or indirect in the zone of the magnetic cell, which is twice as large as the crystal's primitive cell and folds its bands.", "r²SCAN can choose the wrong magnetic order, or give one to a crystal that really has none."], "caution": "Some of these results are doubtful; see the notes after them.", "structure": {"cell": {"a": 3.299, "b": 11.179, "c": 11.262}, "sites": [["Sr", "4c", 0, 0.1014, 0.25], ["Co", "4c", 0, 0.8356, 0.25], ["Zr", "8f", 0, 0.3657, 0.0507], ["N", "4a", 0, 0, 0], ["N", "4c", 0, 0.4257, 0.25], ["N", "8f", 0, 0.2594, 0.607]], "relaxed_in": "r²SCAN", "before_relaxation": {"source": "a calculated one from the Alexandria database", "space_group": "Cmcm", "cell": {"a": 3.294, "b": 11.247, "c": 11.294}, "sites": [["Sr", "4c", 0, 0.1022, 0.25], ["Co", "4c", 0, 0.8352, 0.25], ["Zr", "8f", 0, 0.366, 0.0496], ["N", "4a", 0, 0, 0], ["N", "4c", 0, 0.4192, 0.25], ["N", "8f", 0, 0.261, 0.6101]]}}, "values": {"formation_energy_eV_per_atom": -1.353, "energy_above_hull_meV_per_atom": 0, "cohesive_energy_eV_per_atom": 5.99, "band_gap_eV": 0.45, "gap_is_direct": false, "least_direct_gap_eV": 0.5, "density_g_per_cm3": 6.16, "volume_Å3_per_atom": 12.98, "magnetic_order": "antiferromagnetic", "kind_of_order_is_decided_in_this_method": true, "net_moment_μB_per_formula_unit": 0.0, "dimensions_of_bonding": 3, "is_polar": false, "nearest_neighbours_Å": {"Co–N": 1.93, "Zr–N": 2.14, "Sr–N": 2.56}, "neighbours": {"Sr": "8 N (2 at 2.56, 4 at 2.78 and 2 at 3.03 Å) and 1 Co at 2.97 Å [1 more N at 3.63 Å]", "Co": "4 N at 1.93 Å and 4 Zr at 2.81 Å [CoN₄ tetrahedron, angles 107 to 117°]", "Zr": "6 N at 2.14 to 2.34 Å, 2 Co at 2.81 Å and 5 Zr (1 at 3.21, 2 at 3.27 and 2 at 3.30 Å) [ZrN₆ octahedron, angles 84 to 99°]", "N1": "4 Zr at 2.30 Å and 2 Sr at 3.03 Å", "N2": "2 Co at 1.93 Å (117° apart), 2 Zr at 2.34 Å and 2 Sr at 2.56 Å", "N3": "1 Co at 1.93 Å, 3 Zr (1 at 2.14 and 2 at 2.25 Å) and 2 Sr at 2.78 Å"}, "shortest_distances_of_other_pairs_Å": {"Sr–Sr": 3.3, "Co–Co": 3.3, "Sr–Zr": 3.71}, "lowest_mixture_of_other_formulas": [{"formula": "SrZr4N6", "space_group": "Cmcm", "share_of_atoms": 0.688, "formation_energy_eV_per_atom": -1.759, "structure_is_from": "Alexandria"}, {"formula": "SrN2", "space_group": "I4/mmm", "share_of_atoms": 0.188, "formation_energy_eV_per_atom": -0.654, "structure_is_from": "the Materials Project"}, {"formula": "Co", "share_of_atoms": 0.125}], "energy_above_that_mixture_meV_per_atom": -21}, "notes_on_the_results": {"notes": ["Through its 8 N, Sr shares faces with 2 Sr, edges with 3 Co and 10 Zr, and corners with 2 Sr, 2 Co and 4 Zr. Through its 4 N, Co shares edges with 3 Sr and 4 Zr, and corners with 2 Sr, 2 Co (Co–N–Co 117°) and 2 Zr. Through its 6 N, Zr shares edges with 5 Sr, 2 Co and 5 Zr, and corners with 2 Sr, 1 Co and 3 Zr (Zr–N–Zr 147 to 180°).", "The formation energy is relative to fcc Sr (ferromagnetic in r²SCAN, unlike the real metal; the moments lower that metal by about 8 meV per Sr atom), ferromagnetic fcc Co (lower in r²SCAN than its usual form), ω-Zr (lower in r²SCAN than its usual form) and N₂ molecules.", "In its magnetic order, a distortion strains the crystal by up to 0.3% and shifts atoms by up to 0.03 Å, which is averaged out in the structure that is given. Before that averaging, Co has 4 N (1 at 1.91, 2 at 1.93 and 1 at 1.95 Å).", "Without a U, the gap in r²SCAN of a compound with moments on an open d shell can be several times too narrow."]}, "run_times": {"relaxation_and_ground_state": ["The learned potential PET-OMat, first guess at the structure, which DFT may not use (16 atoms): 8 s on 4 vCPUs (AMD EPYC).", "r²SCAN single point, 2 runs (16 atoms): 17 s (48 k-points, spin-polarised) and 18 s (192 k-points, light settings) on 4 vCPUs (AMD EPYC).", "r²SCAN single point, 15 runs (spin-polarised): from 9 s (16 atoms, 192 k-points, light settings) to 79 s (64 atoms, 48 k-points, light settings) on 16 vCPUs (AMD EPYC), summing to 7.3 min.", "r²SCAN relaxation, 2 runs (spin-polarised): 22 s (16 atoms, 192 k-points, 8 steps) and 29 s (32 atoms, 48 k-points, 6 steps) on 16 vCPUs (AMD EPYC).", "r²SCAN single point with band energies, 3 runs (32 atoms, 100 k-points, spin-polarised): from 42 s (bands at 37 k-points) to 83 s (bands at 122 k-points) on 16 vCPUs (AMD EPYC), summing to 3.0 min.", "Together these used 3.0 vCPU-hours."]}}